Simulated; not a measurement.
{"formula": "SrCaMnRuO6", "space_group": "P2_1", "property": "Mössbauer parameters", "of": {"nucleus": "99Ru"}, "method": {"name": "r²SCAN", "program": "dft", "known_error": "In our tests its isomer shifts missed 11 measured ones by 0.06 mm/s on average, of a range of 1.9."}, "notes": ["The parameters are for atoms at rest. Velocities are for the γ ray of 89.4 keV. They are calculated without the U, on the structure and in the magnetic order that r²SCAN+U gave. The coupling is eQVzz, for the excited level's tabulated quadrupole moment Q of +231 mb (Stone, IAEA, INDC(NDS)-0833, 2021).", "The hyperfine field rests on the calculated magnetic order, leaves out its orbital and dipolar parts, which can be as large, and isn't given as a value. In our tests on two oxides, with parallel spins, it was 0.9 and 2.9 times the measured one.", "The isomer shift is against Ru metal, from the density at the nucleus by a straight line that is fitted to the measured shifts of 11 sites. Four of those are complex ions, which we calculated in salts of our own choice. We haven't compared this nucleus's calculated couplings with measured ones.", "The gradients are those of the magnetic state, whose order, uneven filling of the orbitals or slight distortion can give a site a gradient or an asymmetry that the structure's symmetry forbids.", "The gradient at Ru depends on how its open d shell is filled, which spin–orbit coupling, left out here, can change. In our tests on four salts of Fe with nearly degenerate d orbitals, the splittings were mostly 1.6 to 3 times too large.", "Where the asymmetry is near 1, the signs and Vzz's axis say little.", "The remaining notes are on the crystal's structure and ground state.", "r²SCAN+U can choose the wrong magnetic order, or give one to a crystal that really has none."], "caution": "The crystal's structure or ground state is in some doubt; see the notes after the results.", "structure": {"cell": {"a": 5.506, "b": 5.547, "c": 7.593, "beta": 90.4}, "sites": [["Sr", "2a", 0.2451, 0, 0.0001], ["Ca", "2a", 0.2582, 0.0729, 0.4997], ["Mn", "2a", 0.2481, 0.5308, 0.7462], ["Ru", "2a", 0.2483, 0.5302, 0.2548], ["O", "2a", 0.0278, 0.2425, 0.7801], ["O", "2a", 0.0401, 0.2506, 0.2209], ["O", "2a", 0.1685, 0.5085, 0.5043], ["O", "2a", 0.3104, 0.5381, 0.9966], ["O", "2a", 0.461, 0.8085, 0.2966], ["O", "2a", 0.4704, 0.8179, 0.704]], "relaxed_in": "r²SCAN+U (U = 1.7 eV on Mn)", "starting_structure": "a calculated one from the Materials Project"}, "values": {"sites": {"Ru": {"isomer_shift_mm_per_s": -0.06, "quadrupole_coupling_mm_per_s": -0.23, "Vzz_1e21_V_per_m2": -2.93, "asymmetry": 0.92, "Vzz_axis": "at 28° to its shortest bond (to O)", "contact_hyperfine_field_T": null}}}, "ground_state": {"method": "r²SCAN+U", "program": "dft", "energy_above_hull_meV_per_atom": 19, "magnetic_order": "ferrimagnetic"}, "notes_on_the_results": {"notes": ["At Ru the calculation gives a contact hyperfine field of +43.4 T, counted as positive along the crystal's net spin moment.", "By Löwdin's projections, Ru's d orbitals hold 6.06 electrons, and dxy + dx²−y² − (dxz + dyz)/2 − dz² is −0.04, with z along the axis of Vzz. These counts move charge from anions to cations, so they compare only between sites with like neighbours, and to about 0.03 electron. A positive imbalance makes Vzz more positive, but uneven p orbitals, which aren't counted, often outweigh it.", "The remaining notes are on the crystal's structure and ground state.", "The electrons with a U may settle in several states, and this is the lowest that a search found in this cell.", "The crystal comes out as a metal with its U, which suits insulators: a U favours moments, and an order of charges or orbitals that would open a gap can be missed.", "The ground state leaves out spin–orbit coupling, which is strong on Ru, and can change or remove the moments, and with them the order and any gap."]}, "run_times": {"this_property": ["r²SCAN single point (20 atoms, 36 k-points, spin-polarised): 80 s on 4 vCPUs (AMD EPYC).", "r²SCAN single point, 2 runs (20 atoms, 378 k-points, spin-polarised): 2.4 to 2.5 min each on 16 vCPUs (AMD EPYC).", "r²SCAN single point with electric field gradients, 2 runs (20 atoms, spin-polarised): 1.9 min (378 k-points) and 4.1 min (768 k-points) on 16 vCPUs (AMD EPYC).", "Together these used 3.0 vCPU-hours."]}}